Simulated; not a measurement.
{"formula": "Hf3SiO8", "space_group": "I-42m", "property": "point defect", "of": {"defect": "N on O's site", "site": ["O", "8i", 0.2026, 0.2026, 0.4162]}, "method": {"name": "r²SCAN supercell at one k-point, searched from several starting structures in PBEsol, relaxed in VASP, given its energies by single points in our DFT code, corrected for its size, and set against HSE06's band edges", "program": "VASP 6.6.1 for the supercells' structures, with our DFT code for their energies, our DFT code for the band edges and the permittivity, and pydefect 0.10.1 for the correction", "known_error": "Twenty-four acceptors' levels were 0.26 eV from measured ones on average, and mostly too deep; formation energies were 0.5 eV off for Schottky and Frenkel pairs, nearly all in halides, and a like calculation of neutral oxygen vacancies was 0.8 eV off. All those tests but the oxygen vacancies' had VASP's energies for the supercells, and not our DFT code's. The cells weren't relaxed again in our DFT code, which would usually change the energies only slightly. A capture's relaxation and emission peak are more sensitive to that."}, "notes": ["No charge more positive than +3 was calculated, though it may reach one, so a level may be missing, and the formation energy too high. Only the nearest neighbours are listed, so longer bonds may be left out. HSE06 often makes so wide a gap too narrow, by a few tenths of an eV or, in the widest, by over 2 eV, so levels may lie further from one edge or both than is given, and one just inside the true gap may be missed. The edges' error also passes into the formation energies of charged states, and of those with a shallow or localised carrier.", "The remaining notes are on the crystal's structure and ground state.", "The gap in r²SCAN is typically 20 to 30% too narrow, by our tests."], "caution": "Some of these results are doubtful; see the notes after them.", "values": {"host_band_gap_eV": 6.32, "stable_charges": null, "transition_levels": [{"charges": "+3/+2", "above_valence_band_eV": null, "below_conduction_band_eV": null}, {"charges": "+2/+1", "above_valence_band_eV": null, "below_conduction_band_eV": null}, {"charges": "+1/0", "above_valence_band_eV": null, "below_conduction_band_eV": null}, {"charges": "0/-1", "above_valence_band_eV": 1.92, "below_conduction_band_eV": 4.39}], "formation_energy_with_fermi_level_at_valence_band_top_eV": {"+3": null, "+2": null, "+1": null, "0": 2.43, "-1": 4.35}, "formation_energy_with_fermi_level_in_mid_gap_eV": 1.19, "growth_for_these_energies": {"favours_the_defect": "most", "chemical_potentials_from_elements_at_0_K_eV": {"N": -1.03, "O": -3.84}, "in_equilibrium_with": ["the phases into which the crystal would decompose, in its place", "N₂ gas at 1000 K and 1 bar", "solid HfO₂ from the Materials Project", "solid Si₂ON₂ from the Materials Project"]}, "unpaired_electrons": {"+3": null, "+2": null, "+1": 0, "0": 1, "-1": 0}, "capture_of_a_carrier": {"charge_before": 0, "captures": "electron", "zero_phonon_line_eV": 4.39, "relaxation_energy_eV": null, "mean_phonon_energy_meV": null, "huang_rhys_factor": null, "classical_barrier_to_nonradiative_capture_eV": null, "emission_peak_if_radiative_eV": null, "emission_width_at_300_K_eV": null}}, "structure": {"cell": {"a": 4.934, "c": 10.405}, "sites": [["Hf", "2a", 0, 0, 0], ["Hf", "4d", 0, 0.5, 0.25], ["Si", "2b", 0, 0, 0.5], ["O", "8i", 0.19, 0.19, 0.1614], ["O", "8i", 0.2026, 0.2026, 0.4162]], "relaxed_in": "r²SCAN", "starting_structure": "an ordered model of a disordered alloy, made by putting other elements into a structure from the Materials Project or the Crystallography Open Database and relaxing it with the learned potential PET-OMat"}, "ground_state": {"method": "r²SCAN", "program": "our DFT code", "energy_above_hull_meV_per_atom": 58, "magnetic_order": "none"}, "notes_on_the_results": {"notes": ["Charges from +3 to −1 were calculated, in a supercell of 96 atoms whose images lie 9.9 Å apart. There, at one mean-value k-point, away from Γ, VASP relaxed 14 defect structures with PBEsol, and then, with r²SCAN, the best at each charge that the defect held. A relaxation stops, often at its first step in the second functional, once it is predicted to gain under 4 meV more in the first or 8 meV in the second, and that gain is counted. One that runs out of steps may have up to 50 meV left. The size correction (after Kumagai and Oba) uses a static permittivity of 15 to 22 by axis. Of two sites it is on the one that is lowest at a charge of −1, by 0.57 eV in PBEsol. Its other charges were started only there, and on another site its levels may differ.", "Aligned by the mean electrostatic potential, HSE06's valence-band top lies 0.74 eV below r²SCAN's, and its conduction-band bottom 0.46 eV above r²SCAN's, whose gap is 5.11 eV with the supercell's settings. These values leave out spin–orbit coupling, which hardly changes the ground state's gap. Unless it is said below, a deep level stays put while those edges move, so its depth changes by that edge's shift.", "The formation energies and levels are from single points in our DFT code with r²SCAN, at the same k-point, on the structures that VASP relaxed: the perfect cell's and the defect's at charges of +3, +2, +1, 0 and −1. The elements' energies are our DFT code's too, as the chemical potentials are. The structures, the spins, the orbitals that decide which states count and the relaxation that follows a capture are VASP's. So are r²SCAN's own gap and band edges above, and the energy by which the perfect crystal traps a carrier, which therefore compares only roughly with the energies here.", "At a charge of −1, it has 1 Si at 1.70 Å and 3 Hf at 2.16 to 2.32 Å, where O had 1 Si at 1.66 Å and 3 Hf at 2.25 to 2.48 Å. At a charge of 0, with one unpaired electron and 69% of the atoms' spin on one N, it has 1 Si at 1.73 Å and 2 Hf at 2.25 to 2.30 Å, where O had 1 Si at 1.66 Å and 3 Hf at 2.25 to 2.48 Å (of which 1 Hf is now 2.82 Å away). At a charge of +2, with one unpaired electron and 71% of the atoms' spin on one N, it has 1 O at 1.42 Å and 1 Hf at 2.28 Å, where O had 1 Si at 1.66 Å and 3 Hf at 2.25 to 2.48 Å (of which 2 Hf are now 3.12 to 3.26 Å away and 1 Si is now 1.89 Å away), and lies 1.0 Å off the site. At a charge of +3, it has 2 O at 1.45 to 1.53 Å and 1 Hf at 2.48 Å, where O had 1 Si at 1.66 Å and 3 Hf at 2.25 to 2.48 Å (of which 2 Hf are now 3.15 to 3.53 Å away and 1 Si is now 1.86 Å away), and lies 1.2 Å off the site.", "At a charge of +1 it or the atoms near it can rearrange, but the best such structure that was found misses being stable by 0.22 eV where it comes nearest: it has 1 O at 1.50 Å, 1 Si at 1.72 Å and 2 Hf at 2.33 to 2.36 Å, where O had 1 Si at 1.66 Å and 3 Hf at 2.25 to 2.48 Å (of which 1 Hf is now 3.36 Å away), and lies 0.7 Å off the site, and one O atom has moved 0.8 Å towards the defect's site.", "These energies put the crystal 58 meV per atom above its competing phases of other formulas, so it is taken as level with them, which narrows the chemical potentials' range or fixes them.", "At a charge of 0 the defect can capture an electron from the conduction-band bottom, which frees 4.39 eV. The energy that the atoms then give to phonons is too sensitive to the small forces that were left on the initial structure, so it isn't given, and nor is what follows from it. Any error in HSE06's gap passes into these energies. The electron is taken from its band's edge, though by this method it first traps itself in this crystal, by 0.60 eV, which would lower the zero-phonon line by as much.", "The closed shell at a charge of +1 came out unstable beside a stable open one, from whose structure it wasn't started. So a lower form or spin of it may have been missed, and its energy and levels aren't settled.", "These numbers aren't settled, and are only for information. With the Fermi level at the valence-band top, the formation energy came out at 0.95 eV at a charge of +1.", "N₂ and O₂ are taken as no richer than at 1000 K and 1 bar, and all else is at 0 K. With the Fermi level near enough to the valence-band top, or less than 1.96 eV below the conduction-band bottom, its energy is below zero, so it would form until it had pushed the Fermi level back. No growth is in equilibrium with so unstable a crystal. Its own atoms' chemical potentials are on average 0.06 eV higher than those that are used, and one element's may be several times that, which would shift the formation energies, but not the levels.", "With two or more holes, this defect may have a lower structure than the search found, since the atoms around it can then bond or move in more ways than were tried. So the values that this is likeliest to change aren't given, and the others are for the structures that were found."]}, "run_times": {"this_property": ["Our DFT code, HSE06 single point with band energies (12 atoms, 75 k-points, bands at 5 k-points): 48 s on 16 vCPUs (AMD EPYC).", "Our DFT code, r²SCAN single point with band energies (12 atoms, 147 k-points, bands at 4 k-points): 10 s on 4 vCPUs (AMD EPYC).", "Our DFT code, r²SCAN DFPT Γ-point phonons, permittivity and Born charges with their ground state (12 atoms, 75 k-points, further k-points of its own for the field's response): 17 s on 16 vCPUs (AMD EPYC).", "pydefect, finite-size charge corrections, 17 runs: 2 to 3 s each on 4 vCPUs, summing to 36 s.", "Our DFT code, r²SCAN single point, 6 runs (96 atoms, 1 k-point): from 43 s (charged cell) to 87 s (spin-polarised) on 4 vCPUs (Intel Xeon), summing to 5.7 min.", "Its runs, timed or not, include those on the perfect crystal, and any on an element, but not those behind its hull of competing phases."]}}